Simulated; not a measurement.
{"formula": "Li3ScF6", "space_group": "P-3c1", "property": "spin–orbit splittings at the band edges", "method": {"name": "r²SCAN with spin–orbit coupling", "program": "dft", "known_error": "In our tests on 11 semiconductors with no atom heavier than tellurium, r²SCAN's split-off energies were typically 5% under the measured ones (in Carrier and Wei, arXiv:cond-mat/0403409), while its gaps are usually too narrow, and its spin splittings have had only one test against measurement (Sakano et al., arXiv:1205.3005)."}, "notes": ["The bands, and so the gap, were made self-consistent with spin–orbit coupling, with no atom moved.", "The crystal has an inversion, which with time reversal keeps every level twofold, so no band's spins are split.", "The remaining notes are on the crystal's structure and ground state.", "The gap of a halide in r²SCAN is typically 25 to 35% too narrow, by our tests."], "caution": "The crystal's structure or ground state is in some doubt; see the notes after the results.", "structure": {"cell": {"a": 8.728, "c": 9.386}, "sites": [["Li", "6f", 0.3037, 0, 0.25], ["Li", "12g", 0.0152, 0.3572, 0.5345], ["Sc", "2b", 0, 0, 0], ["Sc", "4d", "1/3", "2/3", 0.2599], ["F", "12g", 0.1099, 0.5395, 0.3794], ["F", "12g", 0.1092, 0.2286, 0.3907], ["F", "12g", 0.2145, 0.445, 0.1391]], "relaxed_in": "r²SCAN", "starting_structure": "a calculated one from the Materials Project"}, "values": {"r²SCAN_gap_without_the_coupling_eV": 7.55, "r²SCAN_gap_with_the_coupling_eV": 7.55, "valence_top_at": "Γ", "conduction_bottom_at": "Γ", "valence_spin_splitting_meV": 0, "valence_spin_splitting_coefficient_α_eV_Å": 0, "conduction_spin_splitting_meV": 0, "conduction_spin_splitting_coefficient_α_eV_Å": 0}, "ground_state": {"method": "r²SCAN", "program": "dft", "energy_above_hull_meV_per_atom": 9, "magnetic_order": "none"}, "notes_on_the_results": {"notes": ["Without the coupling, neither edge is a threefold level that lies clear of the other bands, so no split-off energy is given.", "The remaining notes are on the crystal's structure and ground state.", "Learned potentials relaxed some other structures of this formula and put them higher, and DFT didn't calculate them, so one may still be lower."]}, "run_times": {"this_property": ["r²SCAN+SOC single point with band energies (60 atoms, 18 k-points, with a search for the band edges over many further k-points): 29 s on 16 vCPUs (AMD EPYC)."]}}